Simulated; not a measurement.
{"formula": "CaAgScF6", "space_group": "P4_2nm", "property": "effective masses", "method": {"name": "r²SCAN without spin–orbit coupling or phonons, as the bare bands' conductivity masses, averaged over each edge's carriers at 300 K", "program": "The DFT code and BoltzTraP2 26.3.1", "known_error": "We have no test on bands as narrow as its holes', whose masses depend strongly on the functional, and whose real carriers often hop as small polarons, while in our tests the electrons' masses of 12 semiconductors were 8% off HSE06's."}, "notes": ["A carrier's mass is the harmonic mean over directions.", "The distance to the next band is the least at one k-point, among the states within 0.1 eV of the edge.", "Spin–orbit coupling splits a degenerate valence top, and can make the holes' density-of-states mass lighter.", "Values are capped at 50 mₑ. A heavier mass is only rough, and the interpolation's noise can make it far too light.", "The remaining notes are on the crystal's structure and ground state.", "r²SCAN puts Cu's and Ag's filled d levels too high, so such a compound's gap is typically 1 to 2 eV too narrow, and can close."], "values": {"electron_mass_mₑ": 0.69, "electron_density_of_states_mass_mₑ": 0.68, "effective_density_of_conduction_states_at_300_K_per_cm3": 1.4e+19, "conduction_bottom_at": "Γ", "distance_to_the_next_conduction_band_eV": 0.76, "hole_mass_mₑ": 7.1, "hole_masses_by_direction_mₑ": {"in the ab plane": 4.8, "along c": "over 50"}, "hole_density_of_states_mass_mₑ": 22, "effective_density_of_valence_states_at_300_K_per_cm3": 2.6e+21, "valence_top_at": "R", "distance_to_the_next_valence_band_eV": 0.0}, "structure": {"cell": {"a": 5.17, "c": 10.36}, "sites": [["Ag", "2a", 0, 0, 0], ["Ca", "2a", 0, 0, 0.3291], ["Sc", "2a", 0, 0, 0.6652], ["F", "4c", 0.1759, 0.1759, 0.5127], ["F", "4c", 0.196, 0.196, 0.8029], ["F", "4c", 0.2245, 0.2245, 0.1786]], "relaxed_in": "r²SCAN", "starting_structure": "a calculated one from the Alexandria database"}, "ground_state": {"method": "r²SCAN", "program": "dft", "energy_above_hull_meV_per_atom": 41, "magnetic_order": "none"}, "notes_on_the_results": {"notes": ["Holes, whose edge lies at R: 4.75 mₑ in the ab plane and 780 along c, with a harmonic mean of 7.10. Their density-of-states mass, with all bands and valleys, is 22.3 mₑ. Two bands meet at the edge."]}, "run_times": {"this_property": ["r²SCAN single point with band energies, 2 runs (18 atoms, 75 k-points): 19 s (bands at 1 k-point) and 24 s (bands at 30 k-points) on 4 vCPUs (AMD EPYC).", "r²SCAN single point with band energies, 4 runs (18 atoms, 75 k-points): from 20 s (bands at 169 k-points) to 64 s (bands at 320 k-points) on 16 vCPUs, summing to 2.3 min.", "BoltzTraP2, band interpolation and Boltzmann transport (18 atoms, 6 bands, 329 irreducible k-points): 5 s on 4 vCPUs (AMD EPYC).", "Together these used 40 vCPU-minutes."]}}